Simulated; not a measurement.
{"formula": "LaSc2", "space_group": "P-3m1", "property": "plasma frequency and Fermi velocity", "method": {"name": "r²SCAN", "program": "The DFT code and BoltzTraP2 26.3.1", "known_error": "In our tests on 28 metals, its plasma frequencies missed the measured ones by 13% in the median and were mostly too high, most of all in the magnets Fe and FeSn, at 1.7 and 2.6 times the measured."}, "notes": ["BoltzTraP2 interpolated the bands from 348 irreducible k-points. The sums over the Fermi surface are at 300 K, without spin–orbit coupling. The plasma frequency is Drude's, unscreened. All electrons are taken to have one mean free path λ, which isn't calculated. Correlations that make electrons heavier are left out.", "These are the figures of the magnetic order that is given, and can change much with that order.", "The remaining notes are on the crystal's structure and ground state.", "r²SCAN can give a metal moments that are too large, or that the real one lacks, and can choose the wrong order."], "values": {"plasma_frequency_eV": 2.65, "rms_fermi_velocity_1e5_m_per_s": 2.88, "resistivity_times_mean_free_path_1e-16_ohm_m2": 22.0, "lowest_plasma_frequency_eV": 1.88, "highest_plasma_frequency_eV": 2.96, "resistivity_times_mean_free_path_along_best_axis_1e-16_ohm_m2": 18.7, "resistivity_times_mean_free_path_along_worst_axis_1e-16_ohm_m2": 34.3, "spin_polarisation_of_current_percent": 46}, "structure": {"cell": {"a": 3.419, "c": 16.974}, "sites": [["La", "2d", "1/3", "2/3", 0.104], ["Sc", "2d", "1/3", "2/3", 0.4218], ["Sc", "2d", "1/3", "2/3", 0.7296]], "relaxed_in": "r²SCAN", "starting_structure": "a calculated one from the Alexandria database"}, "ground_state": {"method": "r²SCAN", "program": "dft", "energy_above_hull_meV_per_atom": 77, "magnetic_order": "ferromagnetic"}, "notes_on_the_results": {"notes": ["The plasma frequency is 2.96 eV in the ab plane and 1.88 along c, with a root mean square of 2.65.", "The resistivity times λ is 18.7 × 10⁻¹⁶ Ω m² in the ab plane and 34.3 along c, with a harmonic mean of 22.0.", "The mean plasma frequency is 2.26 eV for the majority spin and 1.38 eV for the minority spin, which add in squares. In these sums the two spins have 0.49 and 0.44 states per eV and atom, with root-mean-square velocities of 3.39 and 2.18 × 10⁵ m/s. With one relaxation time, the current's spin polarisation is 46%, in favour of the majority spin."]}, "run_times": {"this_property": ["r²SCAN single point with band energies, 5 runs (6 atoms, 900 k-points, spin-polarised): from 22 s (bands at 150 k-points) to 76 s (bands at 54 k-points) on 16 vCPUs (Intel Xeon), summing to 3.3 min.", "BoltzTraP2, band interpolation and Boltzmann transport, 3 runs (6 atoms): from 6 s (16 bands, 54 irreducible k-points) to 7 s (17 bands, 348 irreducible k-points) on 4 vCPUs (AMD EPYC), summing to 20 s.", "Together these used 54 vCPU-minutes."]}}